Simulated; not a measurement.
{"formula": "RbLaGe2Cl8", "space_group": "P-1", "property": "relaxed structure and formation energy", "method": {"name": "r²SCAN+rVV10", "program": "dft"}, "notes": ["The hull is built from a list of measured and predicted phases of these elements, in the same method. Most of those were relaxed by a learned potential and then loosely by DFT, which in a few left the potential's cell as it was.", "A label such as Cl1 counts that element's sites, in the structure's order.", "The formation energy is relative to bcc Rb, double hcp La, diamond Ge and Cl₂ molecules.", "Our list of phases has no other structure of this formula, so none was compared.", "The gap of a halide in r²SCAN+rVV10 is typically 25 to 35% too narrow, by our tests."], "values": {"formation_energy_eV_per_atom": -1.748, "energy_above_hull_meV_per_atom": 102, "cohesive_energy_eV_per_atom": 3.72, "band_gap_eV": 3.82, "gap_is_direct": false, "least_direct_gap_eV": 3.93, "density_g_per_cm3": 2.92, "volume_Å3_per_atom": 30.96, "magnetic_order": "none", "dimensions_of_bonding": 3, "is_polar": false, "nearest_neighbours_Å": {"Ge–Cl": 2.29, "La–Cl": 2.75, "Rb–Cl": 3.17}, "neighbours": {"Rb": "6 Cl (2 at 3.17, 2 at 3.24 and 2 at 3.32 Å)", "La": "6 Cl (2 at 2.75, 2 at 2.80 and 2 at 2.86 Å) [LaCl₆ octahedron, angles 85 to 95°]", "Ge": "4 Cl at 2.29 to 2.75 Å [GeCl₄, all to one side, with angles of 84 to 169°]", "Cl1 and Cl3": "1 Ge at 2.64 to 2.75 Å, 1 La at 2.75 to 2.80 Å and 1 Rb at 3.17 to 3.24 Å", "Cl2": "1 Ge at 2.42 Å and 1 La at 2.86 Å", "Cl4": "1 Ge at 2.29 Å and 1 Rb at 3.32 Å"}, "lowest_mixture_of_other_formulas": [{"formula": "RbGeCl3", "space_group": "P2_1/m", "share_of_atoms": 0.417, "formation_energy_eV_per_atom": -1.565, "structure_is_from": "the Materials Project"}, {"formula": "LaCl3", "space_group": "P6_3/m", "share_of_atoms": 0.333, "formation_energy_eV_per_atom": -2.871, "structure_is_from": "the Materials Project"}, {"formula": "GeCl4", "space_group": "P2_1/c", "share_of_atoms": 0.208, "formation_energy_eV_per_atom": -1.155, "structure_is_from": "the Materials Project"}, {"formula": "Ge", "share_of_atoms": 0.042}], "energy_above_that_mixture_meV_per_atom": 102}, "structure": {"cell": {"a": 6.025, "b": 6.723, "c": 9.271, "alpha": 82.82, "beta": 85.78, "gamma": 88.31}, "sites": [["Rb", "1a", 0, 0, 0], ["La", "1b", 0, 0, 0.5], ["Ge", "2i", 0.4884, 0.4857, 0.2528], ["Cl", "2i", 0.2455, 0.8324, 0.2821], ["Cl", "2i", 0.2629, 0.3522, 0.4674], ["Cl", "2i", 0.2793, 0.8542, 0.7189], ["Cl", "2i", 0.251, 0.3933, 0.093]], "relaxed_in": "r²SCAN+rVV10", "before_relaxation": {"source": "a calculated one from the Alexandria database", "space_group": "P-1", "cell": {"a": 6.425, "b": 6.979, "c": 9.528, "alpha": 86.78, "beta": 89.16, "gamma": 85.42}, "sites": [["Rb", "1a", 0, 0, 0], ["La", "1b", 0, 0, 0.5], ["Ge", "2i", 0.4605, 0.4568, 0.2696], ["Cl", "2i", 0.2159, 0.8057, 0.2915], ["Cl", "2i", 0.2512, 0.3218, 0.4611], ["Cl", "2i", 0.2708, 0.8589, 0.7167], ["Cl", "2i", 0.274, 0.3649, 0.0851]]}}, "notes_on_the_results": {"notes": ["DFT reaches this structure both by itself and after a learned potential has taken the relaxation's first steps. No distortion of lower symmetry was looked for, except any that an order of spins or orbitals brings, so the crystal may be unstable against one.", "Through its 6 Cl, La shares corners with 6 Ge. Through its 4 Cl, Ge shares corners with 3 La. That count leaves out Rb.", "No moments survive from a start with parallel spins.", "The band gap is indirect, from the zone-boundary point k = (0, 0.5, 0.5) to the zone-boundary point k = (0, 0.5, 0). The least direct gap lies at the zone-boundary point k = (0, 0.5, 0). Here k is in the reciprocal axes of the conventional cell."], "on_the_method": {"known_error": "On compounds with a large volume per atom in our tests, it missed measured formation enthalpies by 0.06 eV per atom and volumes by 1.7% on average. Its competing phases and elements may have used any of our builds. Put on one zero, their energies agreed within 0.13 meV per atom in nine of ten, but about one magnetic run in fifty ended in another state."}}, "run_times": {"relaxation_and_ground_state": ["The learned potential PET-MAD, first guess at the structure, which DFT may not use (12 atoms): 12 s on 4 vCPUs (AMD EPYC).", "r²SCAN+rVV10 single point, 2 runs (12 atoms, 24 k-points, spin-polarised): 8 to 9 s each on 16 vCPUs (Intel Xeon).", "r²SCAN+rVV10 relaxation, 4 runs (12 atoms): from 11 s (18 k-points, 6 steps) to 24 s (24 k-points, 10 steps) on 16 vCPUs (Intel Xeon), summing to 72 s.", "r²SCAN+rVV10 single point with band energies, 2 runs (12 atoms, 24 k-points): 4 s (bands at 105 k-points) and 9 s (bands at 53 k-points) on 16 vCPUs.", "Together these used 28 vCPU-minutes."]}}